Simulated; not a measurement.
{"formula": "Sr3Fe2MoO9", "space_group": "P-3m1", "property": "effective masses", "method": {"name": "r²SCAN+U without spin–orbit coupling or phonons, as the bare bands' conductivity masses, averaged over each edge's carriers at 300 K", "program": "The DFT code and BoltzTraP2 26.3.1", "known_error": "We have no test on magnets, whose masses depend strongly on the functional and the U."}, "notes": ["A carrier's mass is the harmonic mean over directions.", "The distance to the next band is the least at one k-point, among the states within 0.1 eV of the edge.", "The moments are held in their order, which a real crystal may have lost at 300 K. Another order, even of nearly the same energy, can halve or double a heavy mass.", "These masses can depend strongly on the U, and with the same U two codes differed by a quarter in one of our tests. Real carriers in such a crystal may hop as small polarons, which are left out.", "The remaining notes are on the crystal's structure and ground state.", "In our tests on oxides, the gap in r²SCAN with a U missed measured ones by 0.5 eV on average, and was about as often too wide as too narrow.", "r²SCAN+U can choose the wrong magnetic order, or give one to a crystal that really has none."], "structure": {"cell": {"a": 5.572, "c": 6.854}, "sites": [["Sr", "1a", 0, 0, 0], ["Sr", "2d", "1/3", "2/3", 0.3196], ["Fe", "2d", "1/3", "2/3", 0.8472], ["Mo", "1b", 0, 0, 0.5], ["O", "3e", 0.5, 0, 0], ["O", "6i", 0.1621, 0.8379, 0.6599]], "relaxed_in": "r²SCAN+U (U = 2.5 eV on Fe and 2.7 eV on Mo)", "starting_structure": "a calculated one from the Alexandria database"}, "values": {"electron_mass_mₑ": 1.9, "electron_masses_by_direction_mₑ": {"in the ab plane": 1.5, "along c": 3.8}, "electron_density_of_states_mass_mₑ": 3.3, "effective_density_of_conduction_states_at_300_K_per_cm3": 1.5e+20, "conduction_bottom_at": "Γ", "distance_to_the_next_conduction_band_of_its_spin_eV": 0.05, "hole_mass_mₑ": 1.1, "hole_masses_by_direction_mₑ": {"in the ab plane": 1.0, "along c": 1.4}, "hole_density_of_states_mass_mₑ": 3.4, "effective_density_of_valence_states_at_300_K_per_cm3": 1.6e+20, "valence_top_at": "A", "distance_to_the_next_valence_band_of_its_spin_eV": 0.0}, "ground_state": {"method": "r²SCAN+U", "program": "dft", "energy_above_hull_meV_per_atom": 0, "magnetic_order": "antiferromagnetic"}, "notes_on_the_results": {"notes": ["Two bands of one spin meet at the valence top, to within 5 meV."]}, "run_times": {"this_property": ["r²SCAN+U single point with band energies, 6 runs (15 atoms, 288 k-points, spin-polarised): from 20 s (bands at 38 k-points) to 66 s (bands at 320 k-points) on 16 vCPUs (AMD EPYC), summing to 4.3 min.", "BoltzTraP2, band interpolation and Boltzmann transport (15 atoms, 16 bands, 593 irreducible k-points): 33 s on 4 vCPUs (AMD EPYC).", "Together these used 72 vCPU-minutes."]}}